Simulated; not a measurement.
{"material": "amorphous La₀.₉Ti₀.₁O₁.₅₅ on GaN", "family": "amorphous insulators on GaN and silicon carbide", "design": {"channel": "GaN", "host": "La", "guest": "Ti", "share": 0.1, "nitrogen": 0}, "what": "one cell of amorphous La₀.₉Ti₀.₁O₁.₅₅", "formula": "La32Ti4O56", "method": "Quenched from the melt with the learned potential PET-MAD, which also gave the vibrations, and relaxed with its cell in r²SCAN (our DFT code). The gap with vibrations is from one snapshot, so its difference from the gap at rest is noisy. A gap is at Γ. It passes over one filled level for every 20 anions, and up to as many empty ones that are spread over fewer than ten atoms. The optical permittivity is from r²SCAN in VASP.", "check_against_measurements": {"summary": "Barriers for holes were compared with 18 photoemission values from three groups, mostly of simple oxides on GaN. A change of insulator within one group's values was 0.63 eV off, against 1.03 eV for predicting no change, but among the metal oxides alone it was hardly better than predicting no change. Barriers for electrons failed the same check (1.6 eV off, no better than no change), and oxynitrides, the interface's own dipole and the other properties are unchecked.", "properties": {"barrier for holes": {"bar": "missed, with an error in a change of 0.63 eV, where 0.5 was allowed and predicting no change gives 1.03", "least_change_taken_as_resolved": "0.65 eV"}}, "failed": {"barrier for electrons": "an error in a change of 1.63 eV, against a bar of 0.50 and 1.60 for predicting no change"}}, "known_limit": "Against 12 measured cases on GaN and SiC, ten of this method's conduction edges were within about 0.8 eV, as often high as low. MgO's was about 3 eV too low, and that of an oxide of Al and Ti 1.5 eV too high. So a change in the barrier for electrons between insulators was no better than predicting none.", "caveats": ["By our own rule, a cell is partly crystallised if its cations' strongest Bragg peak is over half a perfect crystal's. Glassy ones have 0.15 to 0.4 of it, and some lie between.", "The hybrid's gaps of these glasses can miss those of real films by about 2 eV either way. Silica's is 9.9 eV against a measured 8.9 (Afanas'ev and Stesmans, 2000), and MgO's barriers on GaN are 2.3 eV for holes and 0.1 for electrons, against a measured 1.2 and 2.8 (Supardan and colleagues, 2019)."], "quench_ps": 14.4, "partly_crystallised": true, "density_g_cm3": 6.166, "optical_permittivity_zz": 4.434, "gap_ev": {"r2scan": 3.808, "hse06": 4.731, "dielectric_dependent_pbe0": 5.264, "dielectric_dependent_pbe0_with_vibrations": 5.226}, "cations": {"La": {"anions_around": 6.656, "median_bond_angstrom": 2.459}, "Ti": {"anions_around": 5.5, "median_bond_angstrom": 1.941}}, "largest_force_left_ev_angstrom": 0.014, "structure_from_learned_potential": {"lattice_angstrom": [[11.387, 0.0, 0.0], [0.0, 11.387, 0.0], [0.0, 0.0, 11.387]], "sites_fractional": [["La", 0.0641, 0.9685, 0.053], ["La", 0.6484, 0.3128, 0.0641], ["O", 0.0194, 0.5462, 0.161], ["O", 0.648, 0.1347, 0.193], ["La", 0.1155, 0.4935, 0.3599], ["O", 0.6481, 0.6012, 0.4803], ["La", 0.3868, 0.4268, 0.1956], ["O", 0.9779, 0.8975, 0.6631], ["La", 0.0144, 0.7767, 0.4951], ["La", 0.9246, 0.2732, 0.5131], ["O", 0.9395, 0.6151, 0.3911], ["O", 0.7917, 0.8055, 0.7757], ["La", 0.1507, 0.5913, 0.0108], ["Ti", 0.0895, 0.0162, 0.3764], ["O", 0.4327, 0.8015, 0.433], ["O", 0.2426, 0.5734, 0.2031], ["O", 0.1979, 0.2967, 0.1774], ["La", 0.8026, 0.5462, 0.9277], ["O", 0.5312, 0.4837, 0.0269], ["O", 0.6925, 0.7514, 0.9778], ["Ti", 0.9662, 0.7996, 0.8023], ["O", 0.926, 0.9534, 0.8884], ["O", 0.8638, 0.4414, 0.6496], ["O", 0.2179, 0.5673, 0.7921], ["O", 0.2736, 0.0589, 0.0856], ["O", 0.2776, 0.1927, 0.7456], ["O", 0.7411, 0.3468, 0.8785], ["O", 0.722, 0.3139, 0.478], ["Ti", 0.7925, 0.8798, 0.9616], ["O", 0.3176, 0.9262, 0.7151], ["La", 0.0553, 0.4599, 0.7297], ["La", 0.7534, 0.482, 0.3267], ["La", 0.3062, 0.29, 0.558], ["La", 0.577, 0.202, 0.379], ["La", 0.4433, 0.5737, 0.4893], ["La", 0.2656, 0.2349, 0.9469], ["O", 0.4073, 0.1885, 0.2337], ["O", 0.5914, 0.3743, 0.2622], ["O", 0.9532, 0.0702, 0.436], ["La", 0.1149, 0.0405, 0.7293], ["O", 0.6915, 0.1559, 0.7179], ["La", 0.4981, 0.0954, 0.7613], ["La", 0.2374, 0.7312, 0.6766], ["O", 0.0456, 0.8705, 0.3076], ["O", 0.424, 0.668, 0.6773], ["O", 0.6574, 0.5701, 0.7681], ["O", 0.789, 0.4611, 0.1123], ["O", 0.0864, 0.13, 0.9203], ["O", 0.7063, 0.009, 0.9536], ["La", 0.2947, 0.7541, 0.2712], ["La", 0.5549, 0.6725, 0.1058], ["O", 0.1987, 0.6579, 0.4747], ["O", 0.4214, 0.6965, 0.9271], ["O", 0.8616, 0.9062, 0.1151], ["O", 0.9965, 0.6652, 0.7007], ["O", 0.1276, 0.8401, 0.841], ["O", 0.9377, 0.3559, 0.3226], ["O", 0.1067, 0.37, 0.546], ["O", 0.1763, 0.7925, 0.092], ["La", 0.9829, 0.3446, 0.1201], ["O", 0.9988, 0.4485, 0.9247], ["O", 0.2339, 0.111, 0.3849], ["La", 0.8301, 0.0681, 0.2424], ["La", 0.3147, 0.8603, 0.9506], ["Ti", 0.2502, 0.1546, 0.2237], ["O", 0.9501, 0.1569, 0.6868], ["O", 0.0725, 0.09, 0.2234], ["O", 0.5807, 0.9292, 0.642], ["O", 0.2885, 0.4318, 0.985], ["O", 0.7241, 0.6919, 0.2438], ["La", 0.782, 0.9888, 0.6055], ["O", 0.4365, 0.8469, 0.1449], ["La", 0.7896, 0.6342, 0.6221], ["O", 0.4764, 0.1982, 0.9513], ["La", 0.3733, 0.9656, 0.5243], ["O", 0.6949, 0.0156, 0.4026], ["O", 0.9378, 0.7223, 0.9539], ["O", 0.8532, 0.198, 0.0796], ["O", 0.4868, 0.9452, 0.8969], ["La", 0.6361, 0.8044, 0.3895], ["La", 0.57, 0.7819, 0.7839], ["La", 0.8476, 0.1618, 0.87], ["La", 0.919, 0.7143, 0.1969], ["O", 0.4572, 0.4071, 0.6457], ["La", 0.6653, 0.3614, 0.6801], ["O", 0.3276, 0.4196, 0.401], ["O", 0.8028, 0.8078, 0.5056], ["O", 0.4618, 0.6167, 0.2797], ["O", 0.4571, 0.1505, 0.5442], ["La", 0.4233, 0.51, 0.8396], ["O", 0.162, 0.9341, 0.5063], ["La", 0.5073, 0.0381, 0.0862]]}, "structure_after_r2scan": {"lattice_angstrom": [[11.666, 0.348, -0.273], [0.348, 11.32, 0.008], [-0.273, 0.008, 11.299]], "sites_fractional": [["La", 0.0671, 0.9646, 0.0673], ["La", 0.6435, 0.3121, 0.0612], ["O", 0.012, 0.5331, 0.1344], ["O", 0.6501, 0.1379, 0.1897], ["La", 0.1116, 0.5069, 0.3584], ["O", 0.6442, 0.5878, 0.4889], ["La", 0.3807, 0.4279, 0.1978], ["O", 0.9588, 0.9202, 0.659], ["La", 0.9995, 0.7988, 0.4763], ["La", 0.9272, 0.2742, 0.5049], ["O", 0.9462, 0.6379, 0.3652], ["O", 0.7932, 0.8118, 0.7763], ["La", 0.1469, 0.6013, 0.0096], ["Ti", 0.1036, 0.0229, 0.3781], ["O", 0.4224, 0.7959, 0.4445], ["O", 0.231, 0.5817, 0.2079], ["O", 0.2055, 0.2938, 0.1748], ["La", 0.8177, 0.5269, 0.9185], ["O", 0.51, 0.4724, 0.028], ["O", 0.714, 0.7466, 0.9888], ["Ti", 0.9688, 0.8025, 0.7924], ["O", 0.9288, 0.9508, 0.8956], ["O", 0.8667, 0.44, 0.646], ["O", 0.2067, 0.5595, 0.7868], ["O", 0.2854, 0.047, 0.1013], ["O", 0.2363, 0.2769, 0.7519], ["O", 0.7295, 0.3433, 0.8777], ["O", 0.7242, 0.3049, 0.4744], ["Ti", 0.7941, 0.8856, 0.9512], ["O", 0.3165, 0.9874, 0.7404], ["La", 0.067, 0.412, 0.7352], ["La", 0.7351, 0.4762, 0.3285], ["La", 0.3106, 0.2956, 0.5609], ["La", 0.5748, 0.1975, 0.3846], ["La", 0.4457, 0.5759, 0.4943], ["La", 0.2631, 0.2328, 0.9508], ["O", 0.4109, 0.1843, 0.2455], ["O", 0.5864, 0.3701, 0.2617], ["O", 0.9574, 0.0654, 0.4272], ["La", 0.1092, 0.0414, 0.7215], ["O", 0.7069, 0.1549, 0.7133], ["La", 0.5297, 0.0895, 0.7846], ["La", 0.2186, 0.7156, 0.6655], ["O", 0.088, 0.8841, 0.2994], ["O", 0.4115, 0.6726, 0.6833], ["O", 0.6715, 0.5744, 0.7668], ["O", 0.7624, 0.4872, 0.1058], ["O", 0.1043, 0.1078, 0.9264], ["O", 0.7045, 0.0159, 0.9378], ["La", 0.298, 0.7587, 0.2691], ["La", 0.5599, 0.6601, 0.1007], ["O", 0.186, 0.6674, 0.4664], ["O", 0.4197, 0.696, 0.9301], ["O", 0.8656, 0.8978, 0.1146], ["O", 0.9963, 0.6857, 0.6742], ["O", 0.1291, 0.837, 0.8194], ["O", 0.9241, 0.3655, 0.319], ["O", 0.1059, 0.3721, 0.5294], ["O", 0.1976, 0.7983, 0.0762], ["La", 0.9952, 0.3255, 0.1323], ["O", 0.9806, 0.3818, 0.9187], ["O", 0.2486, 0.1013, 0.3916], ["La", 0.8263, 0.0617, 0.2399], ["La", 0.3141, 0.8735, 0.9302], ["Ti", 0.2591, 0.1494, 0.2297], ["O", 0.9787, 0.2043, 0.6995], ["O", 0.0824, 0.1083, 0.2273], ["O", 0.5738, 0.9189, 0.6549], ["O", 0.2767, 0.4317, 0.9905], ["O", 0.7067, 0.6847, 0.2538], ["La", 0.7639, 0.9794, 0.6056], ["O", 0.482, 0.8476, 0.1899], ["La", 0.7981, 0.6365, 0.6193], ["O", 0.471, 0.1963, 0.9572], ["La", 0.3735, 0.9662, 0.5462], ["O", 0.681, 0.0108, 0.3984], ["O", 0.959, 0.7026, 0.9299], ["O", 0.8591, 0.1903, 0.0829], ["O", 0.4958, 0.9321, 0.9135], ["La", 0.6131, 0.8072, 0.3798], ["La", 0.5717, 0.7644, 0.7932], ["La", 0.8675, 0.1768, 0.8694], ["La", 0.8798, 0.6874, 0.1695], ["O", 0.4642, 0.4094, 0.6507], ["La", 0.6694, 0.3674, 0.6722], ["O", 0.3321, 0.4255, 0.4088], ["O", 0.794, 0.8033, 0.4974], ["O", 0.4586, 0.6099, 0.2732], ["O", 0.4607, 0.1469, 0.5584], ["La", 0.4031, 0.501, 0.8431], ["O", 0.1617, 0.943, 0.5255], ["La", 0.5069, 0.0305, 0.1025]]}, "run_times": ["r²SCAN and HSE06 on the channel's crystal in our DFT code (4 atoms): 11 s on 16 vCPUs (Intel Xeon).", "melt, quench and vibrations of the glass with PET-MAD, 6 runs (92 atoms): 1,781 to 1,910 s each on 4 vCPUs (AMD EPYC).", "r²SCAN relaxation of the glass in our DFT code, 6 runs (92 atoms): 167 to 620 s each on 16 vCPUs (AMD EPYC).", "levels of the glass in our DFT code, once with HSE06 and twice with dielectric-dependent PBE0, 6 runs (92 atoms): 241 to 458 s each on 16 vCPUs (AMD EPYC, Intel Xeon).", "melt and quench of the insulator on the channel with PET-MAD, 10 runs (274 atoms): 964 to 1,993 s each on 16 vCPUs (AMD EPYC).", "r²SCAN relaxation of the stack in our DFT code, 10 runs (364 atoms): 532 to 1,155 s each on 16 vCPUs (AMD EPYC, Intel Xeon)."]}